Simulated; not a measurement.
{"formula": "Na6VI8", "space_group": "Fm-3m", "property": "relaxed structure and formation energy", "method": {"name": "r²SCAN+U+rVV10 (U = 1 eV on V)", "program": "our DFT code", "known_error": "On oxides and halides with a U in our tests, it missed measured formation enthalpies by 0.03 eV per atom and volumes by 2% on average. Its competing phases and elements may have used any of our builds. Put on one zero, their energies agreed within 0.13 meV per atom in nine of ten, but about one magnetic run in fifty ended in another state."}, "notes": ["A learned potential took the relaxation's first steps, and DFT finished it. No distortion of lower symmetry was looked for, except any that an order of spins or orbitals brings, so the crystal may be unstable against one.", "The values with spin–orbit coupling rest on a further run, with no atom moved and the spins started along c. All the others leave it out. In our tests on six compounds, our DFT code and VASP differed by 0.01 eV per atom on average in the coupling's effect on the formation energy.", "The hull is built from a list of measured and predicted phases of these elements, in the same method. Most of those were relaxed by a learned potential and then loosely by DFT, which in a few left the potential's cell as it was.", "The energies of the metals with a U, and of O₂, F₂ and Cl₂, each have a shift that is fitted to measured formation enthalpies.", "A label such as I1 counts that element's sites, in the structure's order.", "The formation energy is relative to bcc Na, V's fitted energy and solid I₂.", "Our list of phases has no other structure of this formula, so none was compared.", "Its gap is called direct or indirect in the zone of the magnetic cell, which is twice as large as the crystal's primitive cell and folds its bands.", "In our tests on five chlorides and bromides, the gap in r²SCAN with a U was up to 1.5 eV too narrow.", "r²SCAN+U+rVV10 can choose the wrong magnetic order, or give one to a crystal that really has none."], "caution": "Some of these results are doubtful; see the notes after them.", "structure": {"cell": {"a": 12.659}, "sites": [["Na", "24d", 0, 0.25, 0.25], ["V", "4a", 0, 0, 0], ["I", "8c", 0.25, 0.25, 0.25], ["I", "24e", 0.2308, 0, 0]], "relaxed_in": "r²SCAN+U+rVV10 (U = 1 eV on V)", "before_relaxation": {"source": "a calculated one, made by putting other elements into a structure from the Materials Project or the Crystallography Open Database and relaxing it with the learned potential PET-OMat", "space_group": "Fm-3m", "cell": {"a": 12.942}, "sites": [["Na", "24d", 0, 0.25, 0.25], ["V", "4a", 0, 0, 0], ["I", "8c", 0.25, 0.25, 0.25], ["I", "24e", 0.2238, 0, 0]]}}, "values": {"formation_energy_eV_per_atom": -1.317, "energy_above_hull_meV_per_atom": 15, "band_gap_eV": 3.04, "gap_is_direct": true, "least_direct_gap_eV": 3.04, "density_g_per_cm3": 3.94, "volume_Å3_per_atom": 33.81, "magnetic_order": "antiferromagnetic", "kind_of_order_is_decided_in_this_method": false, "net_moment_μB_per_formula_unit": 0.0, "formation_energy_with_spin_orbit_eV_per_atom": -1.301, "band_gap_with_spin_orbit_eV": 3.01, "dimensions_of_bonding": 3, "is_polar": false, "nearest_neighbours_Å": {"V–I": 2.92, "Na–I": 3.16}, "neighbours": {"Na": "6 I (2 at 3.16 and 4 at 3.17 Å) [NaI₆ octahedron, angles 81 to 99°]", "V": "6 I at 2.92 Å [VI₆ octahedron]", "I1": "6 Na at 3.16 Å", "I2": "1 V at 2.92 Å and 4 Na at 3.17 Å"}, "lowest_mixture_of_other_formulas": [{"formula": "NaI", "space_group": "Fm-3m", "share_of_atoms": 0.8, "formation_energy_eV_per_atom": -1.472, "structure_is_from": "the Materials Project"}, {"formula": "VI2", "space_group": "P-3m1", "share_of_atoms": 0.2, "formation_energy_eV_per_atom": -0.774, "structure_is_from": "the Materials Project"}], "energy_above_that_mixture_meV_per_atom": 15}, "notes_on_the_results": {"notes": ["Through its 6 I, Na shares edges with 8 Na and 2 V, and corners with 6 Na (Na–I–Na 171 to 180°). Through its 6 I, V shares edges with 12 Na.", "The relaxed crystal is itself among the listed phases, one from Alexandria.", "The magnetic order is undecided, since the lowest states are too close to rank with confidence. The spins lie 9.0 Å or more apart and hardly couple, so they would be paramagnetic at all but the lowest temperatures.", "The gap depends on the order: in r²SCAN+U+rVV10 and on the same k-points, another state, with a net moment of 3.0 μB per formula unit, has a gap that is 0.08 eV narrower.", "Occupations of the d shells' natural orbitals, out of 1 for each spin, with U = 1 eV on V: V, majority 0.99 × 3, 0.18 × 2 and minority 0.13 × 2, 0.02 × 3."]}, "run_times": {"relaxation_and_ground_state": ["Our DFT code, r²SCAN+U+rVV10 single point, 3 runs (15 atoms, spin-polarised): from 13 s (3×3×3 k-mesh, light settings) to 19 s (32 k-points, light settings) on 4 vCPUs (Intel Xeon), summing to 46 s.", "Our DFT code, r²SCAN+U+rVV10 single point, 5 runs (spin-polarised): from 12 s (30 atoms, 16 k-points, light settings) to 41 s (30 atoms, 54 k-points) on 16 vCPUs (Intel Xeon), summing to 89 s.", "Our DFT code, r²SCAN+U+rVV10 relaxation (15 atoms, 16 k-points, spin-polarised, 5 steps): 10 s on 16 vCPUs (Intel Xeon).", "Our DFT code, r²SCAN+U+rVV10 single point (15 atoms, 3×3×3 k-mesh, light settings): 32 s on 4 vCPUs (Intel Xeon).", "Our DFT code, r²SCAN+U+rVV10 single point with band energies, 3 runs (30 atoms, spin-polarised): from 22 s (54 k-points, bands at 15 k-points) to 63 s (54 k-points, bands at 8 k-points) on 16 vCPUs, summing to 1.8 min.", "Our DFT code, r²SCAN+U+rVV10+SOC single point with band energies (30 atoms, 8 k-points, bands at 6 k-points): 59 s on 16 vCPUs (Intel Xeon).", "Together these used 76 vCPU-minutes."]}}